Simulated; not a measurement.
{"material": "amorphous SiO₂/largely crystalline HfO₂ with an oxide layer of 75% Ti and 25% Y", "family": "dipole layers between amorphous silica and largely crystalline hafnia", "design": {"dopant": "Ti", "codopant": "Y", "share": 25}, "added_cations_1e14_per_cm2": {"Ti": 5.44, "Y": 1.81}, "method": "Learned potentials made this structure. NEP89 quenched the two films, and PET-MAD relaxed them, and then, with every mass set to 25 u, melted the middle of the stack at 5000 K, held it at 3200 K for 4.5 ps, cooled it to 1400 K in 9 ps and then to 100 K, and relaxed it. r²SCAN at 500 eV (PAW, Γ point, dipole correction) then relaxed it for up to 12 steps, towards 0.12 eV/Å. Atoms tagged 0 stayed where the potentials put them, and those tagged 2 moved as one body. The undoped stacks' and crystalline oxides' values were calculated beforehand in the DFT code, with the same PAW files. A threshold shift is the vacuum step of a blank, which is the same stack with a layer of HfO₂, less this stack's.", "check_against_measurements": "This method missed its check: for six elements, differences between mean shifts were 0.32 V off, where 0.25 was allowed and predicting no change gives 0.44. That supports a large change's direction, and not its size. The other quantities are unchecked. Measured with Ti alone, in other stacks: about +0.25 V for 1 nm of its oxide (Maeng et al., Applied Physics Letters 96, 082905, 2010). Measured with Y alone, in other stacks: −0.14 V for 0.1 nm of its oxide, and −0.22 V for 0.7 nm (Zheng et al., IEEE Transactions on Electron Devices, 2022).", "limits": "There is no silicon channel, gate metal or fixed charge, and the layer was put at the interface by hand. The potentials have no explicit long-range electrostatics. PET-MAD's energies favour large dipoles more than r²SCAN's do, so it probably exaggerates differences between layers. The slab's free faces can set its gap. The melt's height is fixed by an assumed volume for each oxide, which the added thickness mostly repeats.", "note": "This is one small glass. Its step scatters from glass to glass by 0.6 to 1.2 V, depending on the layer, so only the mean of many is a prediction. A state's shares are as the DFT code divides it among the atoms, and another division would give other shares.", "zero_of_the_shifts": "The blank only adds HfO₂ to HfO₂, which should shift nothing, yet its vacuum step lies 0.26 ± 0.05 V from that of the stack with no layer, for an unknown cause. So the zero of these shifts is unsure by about that much, and those from the blank were mostly more negative than the measured ones. This layer's mean shift is negative from the blank and positive from the stack with no layer, so the calculation doesn't show which way it moves a threshold.", "threshold_shift_of_all_cells_V": {"mean": -0.105, "standard_error": 0.063, "cells": 127, "mean_from_the_stack_with_no_layer": 0.158}, "r2SCAN": {"vacuum_step_hafnia_less_silica_eV": -1.405, "slab_gap_eV": 3.001, "highest_filled_state_shares": {"O": 0.92, "Si": 0.03, "Hf": 0.0, "Ti": 0.01, "Y": 0.03}, "lowest_empty_state_shares": {"O": 0.19, "Si": 0.01, "Hf": 0.02, "Ti": 0.78, "Y": 0.0}, "threshold_shift_V": 0.609, "largest_force_left_eV_per_angstrom": 0.127, "dopants": {"Ti": {"effective_coordination_number": 4.22, "oxygen_bond_angstrom": 1.874, "share_of_its_oxygens_on_Si": 0.36, "share_of_its_oxygens_on_Hf": 0.45}, "Y": {"effective_coordination_number": 5.66, "oxygen_bond_angstrom": 2.302, "share_of_its_oxygens_on_Si": 0.38, "share_of_its_oxygens_on_Hf": 0.38}}, "Si_O_Si_bridges": 43, "oxygens_on_one_Si": 10, "O_O_bonds": 0}, "structure_from_the_learned_potentials": {"cell_angstrom": [10.5, 10.5, 29.0], "elements": "O Si O O Si O O O Si O O O Si Si O O Si O O Si Si Si O O O O O O O Si Si O O Si O Si Si O Si O O O O O O O Si O O Si O Si O Si O Si O O O Si O O O Si O O Si Si O O O O O O Hf O O Hf O Hf O Hf O O Hf O O O O O O Hf O O Hf Hf O O Hf O Hf O O O O O O Hf Hf Hf O Hf O Hf Hf O Hf O O O O Hf O O O Hf Hf O O Hf O O O Hf O O Hf O O O Hf O O O O Ti Ti Y O Ti O O Y O Ti O O Ti O O O O O Ti O O O", "tags": "11101001111001111000000001101101110011010000100011111010011010010000101122212222121121212211212111112211211111222112112211221221122212111222122111111111111111111111111", "positions_angstrom": [[9.915, 7.781, 12.325], [8.27, 0.173, 11.804], [5.985, 6.193, 9.24], [5.727, 4.44, 7.436], [3.759, 8.163, 11.795], [9.86, 3.636, 6.036], [4.069, 10.345, 7.774], [7.923, 7.672, 10.656], [7.952, 1.277, 14.526], [6.915, 3.795, 9.719], [4.629, 7.213, 12.728], [3.89, 1.062, 5.432], [5.192, 7.603, 6.22], [6.443, 2.523, 10.576], [0.942, 4.441, 9.826], [3.213, 5.702, 9.204], [1.593, 5.837, 9.317], [2.062, 2.992, 5.785], [9.553, 6.292, 6.194], [6.739, 4.906, 8.593], [4.602, 10.347, 6.229], [10.162, 10.208, 6.662], [0.714, 2.523, 7.972], [4.682, 3.587, 5.348], [3.867, 2.398, 7.69], [7.633, 9.364, 12.543], [2.058, 0.876, 12.725], [0.279, 1.008, 5.864], [9.242, 2.745, 9.43], [8.534, 8.705, 9.536], [3.622, 2.554, 6.071], [1.003, 6.923, 10.36], [4.387, 1.696, 12.389], [8.264, 7.879, 12.254], [6.201, 0.14, 6.397], [4.479, 6.776, 9.064], [0.874, 7.163, 11.95], [0.647, 1.807, 10.408], [4.22, 1.172, 8.716], [3.234, 0.926, 10.045], [7.399, 4.626, 5.46], [4.439, 8.884, 5.522], [8.222, 4.952, 7.907], [5.248, 6.187, 5.425], [5.56, 1.664, 9.492], [1.017, 6.368, 7.901], [5.783, 4.693, 5.843], [9.318, 7.638, 8.529], [0.959, 5.73, 12.74], [10.491, 4.512, 13.13], [4.03, 9.743, 11.92], [3.302, 0.682, 11.701], [8.815, 0.943, 13.177], [8.778, 4.847, 6.36], [0.089, 0.015, 16.233], [7.301, 9.563, 6.899], [8.658, 9.953, 6.121], [7.761, 10.496, 15.583], [2.176, 8.028, 12.281], [10.303, 7.266, 7.285], [7.41, 1.325, 11.103], [10.142, 0.188, 8.216], [4.367, 7.405, 7.59], [10.457, 3.32, 10.428], [7.586, 9.566, 8.502], [0.325, 8.695, 6.631], [10.347, 1.604, 8.983], [0.586, 2.57, 6.356], [9.892, 3.771, 11.843], [6.732, 8.081, 6.497], [9.107, 9.941, 10.553], [4.108, 7.842, 10.217], [8.853, 9.42, 21.638], [5.353, 6.697, 21.837], [1.854, 8.171, 23.223], [0.152, 7.986, 19.777], [3.595, 1.775, 23.647], [0.1, 0.335, 22.117], [5.346, 4.168, 21.64], [0.1, 5.584, 22.124], [6.09, 3.374, 11.956], [5.356, 8.17, 23.227], [5.322, 5.119, 17.916], [0.594, 2.59, 16.562], [7.101, 0.333, 22.124], [3.807, 0.053, 19.814], [7.099, 1.773, 23.652], [7.148, 2.786, 19.946], [0.103, 9.466, 23.59], [1.851, 6.696, 21.835], [5.279, 7.7, 17.937], [8.917, 3.925, 19.559], [1.85, 1.447, 21.831], [6.302, 1.466, 14.368], [8.847, 2.92, 23.228], [1.892, 9.243, 19.449], [1.925, 0.419, 18.145], [7.2, 8.003, 19.542], [7.183, 1.376, 18.513], [5.589, 2.456, 17.973], [1.848, 2.919, 23.224], [7.106, 9.466, 23.6], [3.648, 5.334, 19.936], [8.769, 2.553, 17.999], [3.603, 7.027, 23.647], [5.67, 4.353, 14.796], [3.541, 2.745, 19.578], [5.351, 3.876, 19.536], [0.011, 1.238, 18.042], [3.534, 6.591, 18.176], [0.1, 1.772, 23.648], [3.601, 5.584, 22.122], [8.852, 6.697, 21.836], [3.793, 1.341, 17.977], [1.929, 3.98, 19.561], [8.85, 1.45, 21.835], [0.153, 6.519, 18.25], [3.576, 8.046, 19.724], [3.605, 9.469, 23.598], [0.104, 7.024, 23.651], [0.301, 2.792, 19.423], [8.95, 9.091, 19.557], [5.358, 9.418, 21.642], [5.351, 1.446, 21.838], [6.928, 5.302, 19.975], [8.854, 8.171, 23.225], [7.1, 5.582, 22.125], [0.139, 5.286, 20.005], [5.373, 8.873, 15.177], [3.6, 0.333, 22.121], [7.091, 4.215, 23.601], [1.857, 9.418, 21.637], [1.847, 7.838, 17.895], [5.347, 2.921, 23.226], [7.057, 0.024, 20.013], [0.06, 0.047, 19.905], [5.351, 9.117, 19.47], [8.842, 4.17, 21.643], [7.105, 7.023, 23.652], [1.848, 4.168, 21.641], [6.941, 6.448, 18.199], [0.093, 4.215, 23.597], [3.596, 4.218, 23.598], [9.539, 8.12, 15.062], [7.653, 6.93, 13.425], [5.572, 10.44, 15.727], [8.806, 6.49, 15.068], [5.548, 6.74, 14.521], [9.22, 8.049, 17.683], [5.238, 2.855, 13.465], [8.594, 2.557, 15.249], [3.212, 3.046, 16.989], [2.082, 1.688, 14.711], [10.097, 5.519, 16.267], [9.233, 9.427, 16.306], [5.63, 10.434, 17.739], [3.548, 3.266, 14.36], [4.179, 4.221, 15.915], [0.69, 3.461, 14.171], [3.771, 5.977, 16.034], [3.898, 0.703, 15.905], [9.226, 4.923, 14.049], [7.331, 6.507, 16.12], [9.999, 3.699, 15.671], [1.825, 5.297, 18.065], [8.783, 5.476, 18.331], [8.762, 10.497, 18.044]]}, "structure_after_r2SCAN": {"cell_angstrom": [10.5, 10.5, 29.0], "elements": "O Si O O Si O O O Si O O O Si Si O O Si O O Si Si Si O O O O O O O Si Si O O Si O Si Si O Si O O O O O O O Si O O Si O Si O Si O Si O O O Si O O O Si O O Si Si O O O O O O Hf O O Hf O Hf O Hf O O Hf O O O O O O Hf O O Hf Hf O O Hf O Hf O O O O O O Hf Hf Hf O Hf O Hf Hf O Hf O O O O Hf O O O Hf Hf O O Hf O O O Hf O O Hf O O O Hf O O O O Ti Ti Y O Ti O O Y O Ti O O Ti O O O O O Ti O O O", "tags": "11101001111001111000000001101101110011010000100011111010011010010000101122212222121121212211212111112211211111222112112211221221122212111222122111111111111111111111111", "positions_angstrom": [[10.128, 7.968, 12.15], [8.424, 0.238, 11.704], [5.996, 6.199, 9.232], [5.727, 4.44, 7.436], [3.942, 8.165, 11.798], [9.86, 3.636, 6.036], [4.069, 10.345, 7.774], [7.983, 7.736, 10.656], [8.298, 1.356, 14.331], [6.904, 3.807, 9.743], [4.901, 7.253, 12.675], [3.89, 1.062, 5.432], [5.192, 7.603, 6.22], [6.444, 2.465, 10.482], [0.925, 4.488, 9.786], [3.252, 5.67, 9.177], [1.64, 5.85, 9.288], [2.062, 2.992, 5.785], [9.553, 6.292, 6.194], [6.739, 4.906, 8.593], [4.602, 10.347, 6.229], [10.162, 10.208, 6.662], [0.714, 2.523, 7.972], [4.682, 3.587, 5.348], [3.867, 2.398, 7.69], [7.839, 9.458, 12.532], [1.918, 0.556, 12.526], [0.279, 1.008, 5.864], [9.21, 2.744, 9.352], [8.568, 8.733, 9.502], [3.622, 2.554, 6.071], [1.195, 7.005, 10.312], [4.086, 1.607, 12.803], [8.488, 7.989, 12.193], [6.201, 0.14, 6.397], [4.479, 6.776, 9.064], [1.045, 7.236, 11.892], [0.614, 1.881, 10.408], [4.22, 1.172, 8.716], [3.316, 0.997, 10.099], [7.399, 4.626, 5.46], [4.439, 8.884, 5.522], [8.222, 4.952, 7.907], [5.248, 6.187, 5.425], [5.64, 1.588, 9.375], [1.017, 6.368, 7.901], [5.783, 4.693, 5.843], [9.318, 7.638, 8.529], [0.979, 5.785, 12.648], [10.558, 4.514, 12.981], [4.212, 9.756, 11.872], [3.303, 0.596, 11.718], [9.116, 1.06, 12.956], [8.778, 4.847, 6.36], [0.717, 0.177, 15.813], [7.301, 9.563, 6.899], [8.658, 9.953, 6.121], [8.212, 10.563, 15.37], [2.39, 7.979, 12.33], [10.303, 7.266, 7.285], [7.456, 1.343, 11.067], [10.142, 0.188, 8.216], [4.367, 7.405, 7.59], [10.395, 3.385, 10.34], [7.586, 9.566, 8.502], [0.325, 8.695, 6.631], [10.347, 1.604, 8.983], [0.586, 2.57, 6.356], [9.786, 3.913, 11.711], [6.732, 8.081, 6.497], [9.194, 9.991, 10.449], [4.15, 7.842, 10.209], [9.538, 9.498, 21.329], [6.038, 6.775, 21.528], [2.539, 8.249, 22.914], [0.783, 8.093, 19.506], [4.28, 1.853, 23.338], [0.785, 0.413, 21.808], [6.032, 4.246, 21.332], [0.785, 5.662, 21.815], [5.806, 3.165, 11.83], [6.04, 8.248, 22.919], [5.93, 5.212, 17.655], [1.198, 2.708, 16.229], [7.786, 0.411, 21.815], [4.441, 0.14, 19.548], [7.784, 1.851, 23.343], [7.841, 2.873, 19.594], [0.788, 9.544, 23.281], [2.536, 6.774, 21.526], [5.912, 7.807, 17.696], [9.611, 4.075, 19.254], [2.535, 1.525, 21.522], [6.647, 1.515, 14.17], [9.532, 2.998, 22.919], [2.523, 9.354, 19.176], [2.546, 0.523, 17.87], [7.871, 8.124, 19.249], [7.847, 1.523, 18.148], [6.197, 2.559, 17.658], [2.533, 2.997, 22.915], [7.792, 9.544, 23.291], [4.302, 5.419, 19.636], [9.443, 2.789, 17.624], [4.288, 7.105, 23.338], [5.98, 4.304, 14.67], [4.296, 2.775, 19.553], [6.005, 3.941, 19.26], [0.688, 1.376, 17.734], [4.147, 6.753, 17.965], [0.785, 1.85, 23.339], [4.286, 5.662, 21.813], [9.537, 6.775, 21.527], [4.407, 1.445, 17.859], [2.675, 4.038, 19.175], [9.535, 1.528, 21.526], [0.803, 6.663, 17.983], [4.222, 8.168, 19.483], [4.29, 9.547, 23.29], [0.79, 7.102, 23.342], [0.983, 2.901, 19.089], [9.602, 9.245, 19.236], [6.044, 9.495, 21.333], [6.036, 1.524, 21.529], [7.594, 5.366, 19.695], [9.539, 8.248, 22.916], [7.785, 5.66, 21.816], [0.819, 5.367, 19.692], [5.722, 8.944, 15.011], [4.285, 0.411, 21.812], [7.776, 4.293, 23.293], [2.542, 9.496, 21.328], [2.498, 8.014, 17.622], [6.032, 2.999, 22.918], [7.747, 0.152, 19.67], [0.712, 0.156, 19.603], [6.024, 9.224, 19.191], [9.527, 4.247, 21.335], [7.79, 7.101, 23.344], [2.533, 4.246, 21.332], [7.531, 6.533, 17.987], [0.778, 4.293, 23.289], [4.281, 4.296, 23.29], [10.017, 8.239, 14.763], [8.007, 6.974, 13.344], [5.997, 10.521, 15.531], [9.304, 6.574, 14.931], [5.964, 6.805, 14.394], [9.942, 8.26, 17.359], [5.319, 2.838, 13.52], [8.958, 2.578, 15.108], [3.664, 3.303, 17.264], [2.316, 1.603, 14.373], [10.658, 5.605, 15.991], [9.843, 9.582, 15.964], [6.222, 10.54, 17.502], [3.734, 3.397, 14.517], [4.566, 4.334, 15.906], [0.86, 3.411, 13.865], [4.295, 6.112, 15.861], [4.408, 0.918, 15.776], [9.393, 4.896, 14.032], [7.842, 6.605, 15.954], [10.376, 3.722, 15.552], [2.456, 5.495, 17.786], [9.429, 5.682, 18.096], [9.449, 10.687, 17.716]]}, "run_times": ["melt and quench of 2 cells with the learned potential PET-MAD, 64 runs (167 atoms): 3,027 to 7,310 s each on 4 vCPUs (AMD EPYC, Intel Xeon).", "r²SCAN relaxation, 128 runs (167 atoms): 113 to 884 s each on 16 vCPUs (AMD EPYC, Intel Xeon).", "HSE06 single point, 4 runs (167 atoms): 478 to 940 s each on 16 vCPUs (AMD EPYC, Intel Xeon)."]}